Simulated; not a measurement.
{"material": "amorphous Hf₅₅Al₁₇Ti₁₅Sr₁₃ oxide", "family": "amorphous high-κ oxides", "design": {"base": "Hf", "second": "Ti", "second_percent": 15, "third": "Al", "third_percent": 17, "fourth": "Sr", "fourth_percent": 13, "nitrogen": 0}, "nominal_atomic_percent": {"Al": 6.1, "Hf": 19.75, "O": 64.09, "Sr": 4.67, "Ti": 5.39}, "method": "One cell of this glass, which learned potentials quenched from the melt and DFT then relaxed. One cell's values scatter about the glass's. Springs kept the hot anions from pairing. So fast a quench leaves more disorder than a real glass has, and the composition may really crystallise or unmix. VASP then calculated the cells in r²SCAN+rVV10 at one k-point, without spin. A cell counts as relaxed if no force is over 0.15 eV/Å. A learned potential proposes how the ions follow a strain or a field, and directions in which it slides are pinned. That can leave one cell's modulus a fifth too high. The moduli are Voigt's averages, an upper bound. Neighbours are counted within 1.32 times the cation's usual distance to its three nearest anions, and their means are over the cations. The mean bond length averages each kind of bond's median. The formation energy is from the elements' crystals and molecules, whose runs had their own cutoff and k-meshes, with no correction. The electrons' responses are plain r²SCAN's. The spectrum is of independent electrons on a finer mesh, with the empty bands raised by HSE06's shift. Tauc's line is fitted where α is 30,000 to 200,000 per cm, and no gap is given where it ends well below the cells' lowest transitions. The index is at 633 nm, from ε∞ in a finite field, with that spectrum's dispersion.", "check_against_measurements": {"summary": "Against measurements on dense films and bulk glasses of oxides and oxynitrides, this method's mean error, and its root-mean-square error in a change, were: density 1% low and 5% (45 cases); Young's modulus 18% low and 21% (29 cases); index 1% high and 3% (34 cases); dielectric constant κ 3% low and 37% (76 cases); Tauc gap 13% low and 23% (31 cases, and 1 with no value). Over amorphous materials of all sorts, they were 1% high and 2% for 50 bond lengths, and 1% high and 13% for 53 coordination numbers. No formation energy or thermal conductivity was compared.", "properties": {"density": {"bar": "met", "least_change_taken_as_resolved": "12%"}, "Young's modulus": {"bar": "missed, with an error in a change of 21% (23% among films), against a bar of 11% and 64% for predicting no change", "least_change_taken_as_resolved": "26%"}, "refractive index": {"bar": "missed, with an error in a change of 4.1% among films, against a bar of 3.5% and 19% for predicting no change", "least_change_taken_as_resolved": "7%"}, "dielectric constant κ": {"bar": "missed, with an error in a change of 37% (45% among films), against a bar of 15% and 90% for predicting no change", "least_change_taken_as_resolved": "57%"}, "Tauc gap": {"bar": "missed, with an error in a change of 23%, against a bar of 9% and 39% for predicting no change", "least_change_taken_as_resolved": "26%"}, "mean bond length": {"bar": "missed, with an error in a change of 2.7% among films, against a bar of 2% and 22% for predicting no change", "least_change_taken_as_resolved": "4%"}, "mean coordination number": {"bar": "missed, with an error in a change of 13% (15% among films), against a bar of 10% and 69% for predicting no change", "least_change_taken_as_resolved": "17%"}}}, "atoms_in_the_cell": {"Al": 6, "Hf": 20, "O": 64, "Sr": 5, "Ti": 5}, "density_g_per_cm3": 7.16, "mean_coordination": 6.139, "mean_bond_length_angstrom": 2.138, "formation_energy_ev_per_atom": -3.564, "static_dielectric_constant": 17.73, "refractive_index": 2.016, "tauc_gap_ev": 4.695, "electronic_dielectric_constant": 3.942, "hse06_gap_between_levels_at_gamma_ev": 4.693, "failures": ["It gave no elastic constants. They came out unstable, which this method's noise can cause."], "structure_from_the_learned_potential": {"cubic_cell_side_angstrom": 10.848, "positions_angstrom": {"Al": [[9.895, 2.47, 9.348], [1.022, 2.967, 0.494], [10.81, 0.951, 2.097], [6.066, 5.437, 2.035], [1.907, 8.42, 5.402], [1.552, 3.734, 3.313]], "Hf": [[8.438, 3.001, 1.501], [9.074, 5.158, 4.167], [10.057, 2.066, 4.932], [3.914, 2.342, 0.18], [5.775, 7.5, 9.969], [4.688, 9.103, 6.538], [4.16, 3.814, 8.284], [10.126, 9.459, 3.247], [7.082, 0.348, 4.97], [0.702, 6.142, 2.007], [8.687, 7.219, 1.092], [7.73, 10.386, 1.069], [6.98, 4.348, 9.739], [3.216, 6.16, 0.043], [3.579, 6.586, 3.793], [10.004, 9.989, 9.694], [2.148, 0.545, 4.35], [9.741, 8.614, 6.25], [4.575, 3.414, 4.553], [6.529, 8.326, 3.417]], "O": [[3.863, 8.047, 10.369], [2.075, 1.57, 0.46], [1.677, 4.113, 1.629], [2.584, 6.498, 8.847], [5.393, 5.553, 8.907], [8.205, 5.023, 8.157], [2.698, 6.673, 1.905], [10.721, 0.967, 9.561], [8.559, 9.637, 4.958], [9.585, 0.635, 3.427], [5.914, 1.848, 4.134], [0.293, 4.952, 3.627], [8.477, 7.576, 7.528], [8.917, 3.238, 3.391], [2.175, 4.138, 7.748], [7.265, 1.422, 1.553], [8.339, 8.826, 2.406], [9.801, 10.483, 1.118], [1.056, 10.489, 2.658], [3.634, 7.422, 5.723], [0.372, 3.562, 9.835], [1.183, 9.275, 9.772], [1.107, 6.022, 10.834], [0.877, 2.121, 3.395], [6.79, 8.558, 0.534], [3.732, 0.194, 2.978], [3.266, 9.545, 7.987], [5.155, 5.173, 3.507], [3.766, 1.902, 8.765], [10.572, 7.88, 1.969], [6.678, 3.086, 7.856], [7.571, 4.64, 5.424], [9.563, 2.626, 7.678], [1.112, 8.009, 6.975], [9.544, 7.912, 10.186], [3.218, 2.048, 4.956], [10.359, 2.336, 1.135], [5.482, 3.116, 10.048], [10.001, 3.973, 5.614], [8.486, 3.036, 10.228], [4.704, 7.989, 2.92], [3.106, 4.214, 10.186], [9.532, 5.481, 1.662], [4.437, 2.724, 2.127], [6.99, 4.287, 1.117], [0.361, 9.29, 4.915], [5.154, 6.081, 0.689], [9.967, 9.87, 7.752], [6.169, 8.283, 5.313], [4.687, 4.182, 6.352], [10.733, 5.879, 8.262], [2.811, 4.569, 4.205], [2.955, 9.878, 5.415], [8.218, 1.745, 5.738], [7.659, 6.305, 10.256], [1.675, 7.197, 4.119], [4.895, 0.581, 0.562], [8.024, 10.594, 9.979], [0.705, 1.075, 5.759], [5.825, 10.798, 6.426], [5.675, 8.301, 8.139], [9.623, 6.9, 5.03], [6.457, 10.365, 3.085], [7.341, 6.504, 2.722]], "Sr": [[1.726, 0.856, 7.957], [6.285, 6.211, 6.664], [1.042, 5.517, 5.978], [2.858, 9.826, 0.995], [6.133, 0.866, 8.81]], "Ti": [[1.259, 5.046, 9.095], [8.182, 3.515, 6.882], [9.096, 6.589, 8.82], [5.203, 1.036, 2.464], [2.125, 8.299, 8.59]]}}, "structure_relaxed_by_dft": {"cubic_cell_side_angstrom": 10.801, "positions_angstrom": {"Al": [[9.774, 2.515, 9.247], [0.825, 2.334, 0.34], [10.369, 0.847, 2.555], [6.072, 5.404, 2.029], [1.99, 8.544, 5.499], [1.561, 3.499, 3.388]], "Hf": [[8.371, 3.076, 1.457], [9.113, 5.254, 4.239], [10.07, 1.994, 5.448], [3.918, 2.427, 0.302], [5.825, 7.553, 9.928], [4.791, 9.21, 6.463], [4.187, 3.601, 8.122], [10.542, 8.662, 3.35], [7.228, 0.502, 4.871], [0.591, 5.464, 1.491], [8.664, 7.14, 1.05], [7.773, 10.332, 1.235], [6.889, 4.386, 9.702], [3.332, 6.058, 10.655], [3.409, 6.705, 3.549], [10.04, 9.972, 9.873], [2.008, 0.541, 4.377], [9.764, 8.801, 6.411], [4.462, 3.521, 4.31], [6.483, 8.259, 3.292]], "O": [[3.807, 7.994, 10.194], [2.249, 1.326, 0.112], [1.621, 3.553, 1.563], [2.675, 6.314, 8.561], [5.316, 5.639, 8.994], [8.433, 4.844, 8.374], [2.556, 6.315, 1.743], [10.696, 1.123, 9.829], [8.351, 9.75, 5.497], [9.144, 0.793, 3.857], [5.72, 1.872, 4.171], [0.245, 4.862, 3.446], [8.646, 7.422, 7.441], [8.296, 3.771, 3.279], [2.133, 3.867, 7.627], [7.285, 1.426, 1.673], [8.52, 8.717, 2.582], [9.784, 10.404, 1.239], [0.928, 10.453, 2.805], [3.482, 7.392, 5.597], [0.273, 3.559, 9.931], [1.253, 9.258, 9.775], [1.243, 6.0, 10.486], [0.466, 2.068, 3.691], [6.823, 8.484, 0.744], [3.65, 0.245, 3.011], [3.296, 9.377, 7.915], [5.14, 5.321, 3.514], [3.977, 1.711, 8.268], [10.604, 7.342, 1.839], [6.512, 3.406, 7.75], [7.691, 5.052, 5.674], [9.587, 2.483, 7.548], [1.124, 7.995, 6.994], [9.577, 7.9, 10.138], [2.798, 2.396, 4.28], [10.198, 2.168, 1.383], [5.409, 3.007, 9.905], [9.998, 4.013, 5.598], [8.288, 2.844, 10.111], [4.622, 8.072, 2.725], [3.122, 4.09, 10.014], [9.416, 5.197, 1.042], [4.504, 2.842, 2.142], [6.814, 4.253, 0.973], [0.425, 9.545, 5.115], [5.15, 6.173, 0.751], [10.024, 10.033, 7.913], [6.033, 8.173, 5.174], [4.52, 4.138, 6.176], [10.793, 5.766, 8.129], [2.713, 4.792, 4.042], [3.066, 9.986, 5.448], [7.976, 2.068, 5.82], [7.594, 6.384, 10.139], [1.644, 7.756, 3.88], [4.892, 0.632, 0.656], [8.029, 10.459, 10.067], [0.956, 1.175, 6.052], [5.901, 0.013, 6.36], [5.756, 8.348, 8.101], [9.781, 7.258, 4.703], [6.452, 10.307, 3.093], [7.405, 6.433, 2.665]], "Sr": [[1.846, 0.678, 8.206], [5.833, 6.191, 6.579], [1.31, 5.569, 5.968], [2.889, 9.775, 1.021], [6.359, 0.952, 8.701]], "Ti": [[1.312, 4.821, 8.946], [8.114, 3.697, 6.858], [9.214, 6.517, 8.796], [5.179, 1.007, 2.525], [2.209, 8.165, 8.618]]}}, "run_times": ["melt and quench on the learned potential PET-MAD-S 1.6 (with VASP's single points, to correct its pressure), 6 runs (98 to 100 atoms): 7,037 to 9,686 s each on 4 vCPUs (AMD EPYC).", "r²SCAN+rVV10 relaxation in VASP, 6 runs (98 to 100 atoms): 586 to 8,163 s each on 16 vCPUs (AMD EPYC).", "r²SCAN response to a field in VASP, 4 runs (98 to 100 atoms): 1,034 to 1,722 s each on 16 vCPUs (AMD EPYC, Intel Xeon).", "r²SCAN+rVV10 force constants in VASP, 4 runs (98 to 100 atoms): 625 to 1,190 s each on 16 vCPUs (AMD EPYC, Intel Xeon).", "r²SCAN+rVV10 elastic constants in VASP, 5 runs (98 to 100 atoms): 1,318 to 1,570 s each on 16 vCPUs (AMD EPYC).", "HSE06 levels in VASP, 4 runs (98 to 100 atoms): 182 to 330 s each on 16 vCPUs (AMD EPYC, Intel Xeon).", "r²SCAN optical spectrum in VASP, 4 runs (98 to 100 atoms): 807 to 947 s each on 16 vCPUs (AMD EPYC).", "r²SCAN+rVV10 elastic constants in VASP, with no result: 1,340 s on 16 vCPUs (AMD EPYC)."]}